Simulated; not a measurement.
{"formula": "Ge3N4", "space_group": "P6_3/m", "property": "relaxed structure and formation energy", "method": {"name": "r²SCAN", "program": "dft", "known_error": "On compounds other than oxides and halides in our tests, it missed measured formation enthalpies by 0.06 eV per atom and volumes by 1.6% on average. Its competing phases and elements may have used one too. Put on one zero, their energies agreed within 0.13 meV per atom in nine of ten, but about one magnetic run in fifty ended in another state."}, "notes": ["A learned potential took the relaxation's first steps, and DFT finished it. No distortion of lower symmetry was looked for, except any that an order of spins or orbitals brings, so the crystal may be unstable against one.", "The hull is built from a list of measured and predicted phases of these elements, in the same method. Most of those were relaxed by a learned potential and then loosely by DFT, which in a few left the potential's cell as it was.", "A label such as N1 counts that element's sites, in the structure's order.", "The formation energy is relative to diamond Ge and N₂ molecules.", "The gap in r²SCAN is typically 20 to 30% too narrow, by our tests."], "values": {"formation_energy_eV_per_atom": -0.164, "energy_above_hull_meV_per_atom": 0, "cohesive_energy_eV_per_atom": 4.56, "band_gap_eV": 2.67, "gap_is_direct": true, "least_direct_gap_eV": 2.67, "density_g_per_cm3": 5.27, "volume_Å3_per_atom": 12.33, "magnetic_order": "none", "dimensions_of_bonding": 3, "is_polar": false, "nearest_neighbours_Å": {"Ge–N": 1.83}, "neighbours": {"Ge": "4 N (1 at 1.83 and 3 at 1.84 Å) [GeN₄ tetrahedron, angles 105 to 114°]", "N1": "3 Ge at 1.83 Å", "N2": "3 Ge at 1.84 Å"}, "shortest_distances_of_other_pairs_Å": {"Ge–Ge": 3.08}, "lowest_mixture_of_other_formulas": [{"formula": "N2", "space_group": "Pa-3", "share_of_atoms": 0.571, "formation_energy_eV_per_atom": -0.016, "structure_is_from": "the Materials Project"}, {"formula": "Ge", "share_of_atoms": 0.429}], "energy_above_that_mixture_meV_per_atom": -155}, "measured": ["Measured on Ge3N4 (phase not stated): density 5.25 g/cm³ (300 K).", "Measured on Ge3N4 (rhombohedral, R-3): density 5.25 g/cm³ (pycnometry).", "Measured on Ge3N4 (rhombohedral, R-3): density 5.29 g/cm³ (X-ray).", "Measured on Ge3N4 (phase not stated): formation enthalpy -15.7 kcal/mol (298 K).", "Measured on Ge3N4 (phase not stated): formation enthalpy -63 kJ/mol."], "structure": {"cell": {"a": 8.044, "c": 3.08}, "sites": [["Ge", "6h", 0.1714, 0.4063, 0.25], ["N", "2c", "1/3", "2/3", 0.25], ["N", "6h", 0.3306, 0.3028, 0.25]], "relaxed_in": "r²SCAN", "before_relaxation": {"source": "a calculated one from the Materials Project", "space_group": "P6_3/m", "cell": {"a": 8.051, "c": 3.084}, "sites": [["Ge", "6h", 0.1709, 0.4063, 0.25], ["N", "2c", "1/3", "2/3", 0.25], ["N", "6h", 0.3304, 0.3031, 0.25]]}}, "notes_on_the_results": {"notes": ["Through its 4 N, Ge shares corners with 8 Ge (Ge–N–Ge 114 to 123°).", "Another structure of this formula, one from the Materials Project in space group P31c, is level with the crystal, and has nearly the same volume.", "The relaxed crystal is itself among the listed phases, one from the Materials Project, and the Materials Project or the COD lists a sample in its space group.", "No moments survive from a start with parallel spins.", "The band gap is direct, at Γ."]}, "run_times": {"relaxation_and_ground_state": ["r²SCAN single point, 2 runs (14 atoms): 8 s (72 k-points, spin-polarised) and 11 s (300 k-points) on 4 vCPUs (AMD EPYC).", "r²SCAN relaxation (14 atoms, 72 k-points, 4 steps): 9 s on 4 vCPUs (AMD EPYC).", "r²SCAN single point with band energies, 2 runs (14 atoms, 72 k-points): 7 s (bands at 3 k-points) and 12 s (bands at 67 k-points) on 4 vCPUs (AMD EPYC).", "Together these used 3.1 vCPU-minutes."]}}